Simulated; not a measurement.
{"formula": "Sr2CaTe3", "space_group": "P-3m1", "property": "refractive index and optical absorption", "method": {"name": "r²SCAN with spin–orbit coupling, by independent particles, with the shift that would give HSE06's gap without the coupling, and without excitons, local fields or phonons", "program": "dft", "known_error": "In our tests it missed 15 measured gaps of compounds of Tl, Pb or Bi by 0.4 eV on average, mostly too low, and eight refractive indices were 4% too high."}, "notes": ["Each transition is smeared by 0.1 eV, which limits how well an onset is placed.", "The onsets share the error of HSE06's gap. In our tests on 150 semiconductors to which it gave 1 to 4 eV, HSE06 missed the measured gap by 0.3 eV on average, and was up to about 1 eV too narrow in ionic ones.", "The remaining notes are on the crystal's structure and ground state.", "The gap in r²SCAN+rVV10 is typically 20 to 30% too narrow, by our tests.", "With spin–orbit coupling a gap in r²SCAN+rVV10 is usually too narrow, so it needn't be nearer the real one than the gap without."], "caution": "Some of these results are doubtful; see the notes after them.", "structure": {"cell": {"a": 4.637, "c": 11.369}, "sites": [["Sr", "2d", "1/3", "2/3", 0.3283], ["Ca", "1a", 0, 0, 0], ["Te", "1b", 0, 0, 0.5], ["Te", "2d", "1/3", "2/3", 0.8442]], "relaxed_in": "r²SCAN+rVV10", "starting_structure": "a calculated one from the Open Quantum Materials Database"}, "values": {"refractive_index_at_long_wavelengths": 2.35, "electronic_permittivity": 5.54, "refractive_index_at_589_nm": 2.53, "birefringence_at_long_wavelengths": 0.002, "birefringence_at_589_nm": 0.003, "abbe_number": null, "onset_of_direct_absorption_at_1_per_μm_eV": 3.08, "onset_above_band_gap_eV": 0.98, "onset_of_direct_absorption_at_10_per_μm_eV": 3.36, "direct_absorption_at_589_nm_per_μm": 0, "efficiency_of_an_ideal_solar_cell_0.5_μm_thick_by_direct_absorption_percent": 2.3}, "ground_state": {"method": "r²SCAN+rVV10", "program": "dft", "energy_above_hull_meV_per_atom": 6, "magnetic_order": "none"}, "notes_on_the_results": {"notes": ["Every transition is moved up by 0.41 eV, which without the coupling would make the least direct gap 3.31 eV, as in HSE06. The coupling narrows r²SCAN's least direct gap by 0.23 eV, to 2.68 eV, which the shift makes 3.08 eV. It narrows r²SCAN's band gap by 0.27 eV, and the same change turns the 2.37 eV in HSE06 into 2.10 eV.", "Up to 10 eV, the mean ε₂, smoothed, has a peak of 8.9 at 5.7 eV.", "The mean index rises by 0.1593 from 656 to 486 nm, for an Abbe number of 9.6, which doesn't count, since with phonons the crystal would absorb some of that light across its indirect gap.", "Sunlight (AM1.5G) offers 12.4 mA/cm² above the band gap of 2.10 eV, of which a film 500 nm thick on a mirror, with no reflection at its front, absorbs 1.4 by direct transitions. With only the radiative loss of a perfect absorber with that gap, a film's efficiency would be 2.3%. With so indirect a gap a real film also absorbs with a phonon's help, as silicon does, and could be far more efficient.", "Without the coupling, by the same functional and shift, absorption would reach 1 per μm at 3.31 eV, which is 0.94 eV above its band gap of 2.37 eV; the index at 589 nm would be 2.51; a film's efficiency would be 1.5%."]}, "run_times": {"this_property": ["r²SCAN single point, 2 runs (6 atoms): 6 s (50 k-points) and 8 s (243 k-points) on 4 vCPUs (AMD EPYC).", "r²SCAN single point with band energies, 2 runs (6 atoms, 50 k-points): 7 s (bands at 20 k-points) and 9 s (bands at 52 k-points) on 4 vCPUs (AMD EPYC).", "HSE06 single point with band energies (6 atoms, 50 k-points, bands at 1 k-point): 15 s on 16 vCPUs (AMD EPYC).", "r²SCAN+SOC single point with band energies (6 atoms, 50 k-points, with a search for the band edges over many further k-points): 7 s on 16 vCPUs (AMD EPYC).", "r²SCAN+SOC single point with independent-particle optics (6 atoms, 144 k-points, 9,216-point k-mesh for the optics, 104 empty bands): 15 min on 32 vCPUs (AMD EPYC).", "r²SCAN single point with independent-particle optics (6 atoms, 144 k-points, 9,216-point k-mesh for the optics, 52 empty bands): 2.0 min on 16 vCPUs (AMD EPYC).", "r²SCAN single point with independent-particle optics (6 atoms, 72 k-points, 52 empty bands): 3.1 min on 4 vCPUs (AMD EPYC).", "Together these used 9.0 vCPU-hours."]}}